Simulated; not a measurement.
{"formula": "LiNbFeGe", "space_group": "F-43m", "property": "band gap", "method": {"name": "HSE06, without phonons or spin–orbit coupling, but for the values that name the coupling", "program": "dft", "known_error": "In our tests on eight compounds of Cr, Fe, Co or Ni without moments, HSE06's gap was always wider than the measured one, by 0.5 to 2.3 eV, about as much as it lay above plain r²SCAN's."}, "notes": ["The remaining notes are on the crystal's structure and ground state.", "r²SCAN puts the magnetic metals Cr, Fe and Co too low in energy beside many of their compounds, so one that has been made can seem unstable, most of all where that element is among its competing phases."], "structure": {"cell": {"a": 5.865}, "sites": [["Li", "4a", 0, 0, 0], ["Nb", "4c", 0.25, 0.25, 0.25], ["Fe", "4b", 0.5, 0.5, 0.5], ["Ge", "4d", 0.75, 0.75, 0.75]], "relaxed_in": "r²SCAN", "starting_structure": "a calculated one from the Open Quantum Materials Database"}, "values": {"band_gap_eV": 1.24, "gap_type": "indirect", "valence_top_at": "L", "conduction_bottom_at": "X", "least_direct_gap_eV": 2.04, "least_direct_gap_at": "W", "band_gap_with_spin_orbit_eV": 1.24}, "ground_state": {"method": "r²SCAN", "program": "dft", "energy_above_hull_meV_per_atom": 132, "band_gap_eV": 0.86, "magnetic_order": "none"}, "notes_on_the_results": {"notes": ["Spin–orbit coupling doesn't change the gap in r²SCAN on this structure, and so is taken not to change HSE06's."]}, "run_times": {"this_property": ["HSE06 single point with band energies (4 atoms, 7×7×7 k-mesh, bands at 5 k-points): 31 s on 16 vCPUs (Intel Xeon).", "r²SCAN+SOC single point with band energies (4 atoms, 6×6×6 k-mesh, with a search for the band edges over many further k-points): 17 s on 4 vCPUs (Intel Xeon).", "Together these used 9.4 vCPU-minutes.", "Of these, the runs added for a study of the band edges with spin–orbit coupling (methods run: r²SCAN+SOC) used 68 vCPU-seconds.", "A calculation may also rest on runs that weren't added for it."]}}